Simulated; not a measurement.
{"formula": "VS", "space_group": "Cmcm", "property": "surface energy and band edges", "of": {"face": "(0 1 0)", "termination": "S, with 2 V at 1.05 Å beneath it as cut"}, "method": {"name": "r²SCAN on a slab, with HSE06 for the band edges that are marked so", "program": "dft", "known_error": "Magnets with a gap are untested, and on ten faces of other crystals ionisation energies were on average 0.8 eV too low in r²SCAN and 0.4 eV off in HSE06, and up to 1.7 and 1.1 too low."}, "notes": ["The slab was started in the crystal's magnetic order, and no other was tried at the face.", "The band edges are the crystal's own, and leave out the face's states in the gap.", "The moments are sizes, for each element's outermost atoms, however deep those lie. Each is within a sphere whose radius is about 0.4 of its atom's shortest bond, so a change in that bond at the face changes the value by that alone.", "The cut breaks 19.6 V–S (2.51 Å) bonds per nm², for the two new faces together.", "The slab's atoms weren't shaken in DFT, so any distortion that orders the orbitals at the face may have been missed. In our tests with a U on six faces whose ions have a choice of orbitals, shaking lowered two surface energies, by 12 and 23%.", "The slab is bare and stoichiometric. A learned potential (PET-OMat) chose its cut and starting positions, from which r²SCAN relaxed it, with its middle held. A reconstruction may have been missed.", "The remaining notes are on the crystal's structure and ground state.", "The crystal's structure is within 0.1 Å of space group P6_3/mmc.", "r²SCAN can choose the wrong magnetic order, or give one to a crystal that really has none."], "caution": "The crystal's structure or ground state is in some doubt; see the notes after the results.", "values": {"surface_energy_J_per_m2": 1.22, "ionisation_energy_eV": 5.13, "electron_affinity_eV": 3.92, "ionisation_energy_hse06_eV": 5.95, "electron_affinity_hse06_eV": 3.28, "gap_at_face_eV": 0.74, "filled_surface_states_above_valence_top_eV": 0.2, "empty_surface_states_below_conduction_bottom_eV": 0.27, "tensile_surface_stress_averaged_over_directions_N_per_m": 0.8, "outer_atoms_move_out_from_slab_middle_A": {"S": 0.0}, "moment_within_spheres_of_topmost_atoms_μB": {"V": 2.18}, "their_moment_within_spheres_in_the_crystal_μB": {"V": 2.22}}, "structure": {"cell": {"a": 3.483, "b": 6.154, "c": 5.848}, "sites": [["V", "4a", 0, 0, 0], ["S", "4c", 0, 0.3296, 0.25]], "relaxed_in": "r²SCAN", "starting_structure": "a measured one from the Crystallography Open Database", "slab": {"atoms": 48, "thickness_A": 18.5, "surface_cell": {"a": 5.85, "b": 6.97, "gamma": 90.0}}}, "ground_state": {"method": "r²SCAN", "program": "dft", "energy_above_hull_meV_per_atom": 0, "magnetic_order": "antiferromagnetic"}, "notes_on_the_results": {"notes": ["The remaining notes are on the crystal's structure and ground state.", "Its volume ends 11% larger than in the measured structure from which it began, which is beyond the usual error.", "The crystal's relaxation began in space group Pnma with 8 atoms in the primitive cell, and ended within 0.03 Å of the higher symmetry of space group Cmcm.", "In its magnetic order, a distortion shifts atoms by up to 0.09 Å, which is averaged out in the structure that is given.", "Without a U, the gap in r²SCAN of a compound with moments on an open d shell can be several times too narrow."]}, "run_times": {"this_property": ["The learned potential PET-OMat, first guess at the structure, which DFT may not use (16 atoms): 10 s on 4 vCPUs (AMD EPYC).", "The learned potential PET-OMat, screening and relaxations of candidate slabs, 4 runs: from 47 s (at most 96 atoms, 1 face) to 2.2 min (at most 96 atoms, 8 faces) on 16 vCPUs, summing to 5.3 min.", "r²SCAN relaxation in a fixed cell, 6 runs (spin-polarised, cell with vacuum): from 58 s (32 atoms, 9 k-points, 5 steps) to 37 min (112 atoms, 8 k-points, 4 steps) on 16 vCPUs, summing to 66 min.", "r²SCAN single point, 11 runs (spin-polarised): from 9 s (16 atoms, 5×5×5 k-mesh) to 11 min (80 atoms, 15 k-points, cell with vacuum) on 16 vCPUs, summing to 27 min.", "r²SCAN single point (112 atoms, 15 k-points, spin-polarised, cell with vacuum): 11 min on 32 vCPUs (AMD EPYC).", "r²SCAN single point with band energies, 2 runs (48 atoms, 25 k-points, spin-polarised, cell with vacuum): 3.8 min (bands at 29 k-points) and 4.8 min (bands at 22 k-points) on 16 vCPUs (Intel Xeon).", "r²SCAN single point with band energies (16 atoms, 36 k-points, bands at 1 k-point, spin-polarised): 12 s on 4 vCPUs (AMD EPYC).", "r²SCAN single point with band energies (112 atoms, 15 k-points, bands at 17 k-points, spin-polarised, cell with vacuum): 14 min on 32 vCPUs (AMD EPYC).", "HSE06 single point with band energies (16 atoms, 36 k-points, bands at 3 k-points, spin-polarised): 3.0 min on 16 vCPUs (AMD EPYC).", "HSE06 single point, 2 runs (32 atoms, 9 k-points, spin-polarised, cell with vacuum): 18 to 39 min each on 16 vCPUs.", "HSE06 single point, unfinished (80 atoms, 6 k-points, spin-polarised, cell with vacuum): 5.0 h on 32 vCPUs (AMD EPYC).", "Together these used 218 vCPU-hours.", "These runs were for 3 cuts of its faces together."]}}